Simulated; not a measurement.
{"formula": "GaICl", "space_group": "C2/m", "property": "relaxed structure and formation energy", "method": {"name": "r²SCAN+rVV10", "program": "dft", "known_error": "On crystals of molecules or chains in our tests, it missed measured formation enthalpies by 0.07 eV per atom and volumes by 3% on average. Its competing phases and elements may have used any of our builds. Put on one zero, their energies agreed within 0.13 meV per atom in nine of ten, but about one magnetic run in fifty ended in another state."}, "notes": ["The values with spin–orbit coupling rest on a further run, with no atom moved. All the others leave it out.", "The hull is built from a list of measured and predicted phases of these elements, in the same method. Most of those were relaxed by a learned potential and then loosely by DFT, which in a few left the potential's cell as it was.", "The formation energy is relative to α-Ga, solid I₂ and Cl₂ molecules.", "Our list of phases has no other structure of this formula, so none was compared.", "The gap of a halide in r²SCAN+rVV10 is typically 25 to 35% too narrow, by our tests."], "values": {"formation_energy_eV_per_atom": -0.863, "energy_above_hull_meV_per_atom": 15, "cohesive_energy_eV_per_atom": 2.8, "band_gap_eV": 2.49, "gap_is_direct": false, "least_direct_gap_eV": 2.54, "density_g_per_cm3": 3.79, "volume_Å3_per_atom": 33.87, "magnetic_order": "none", "formation_energy_with_spin_orbit_eV_per_atom": -0.856, "band_gap_with_spin_orbit_eV": 2.42, "least_direct_gap_with_spin_orbit_eV": 2.47, "dimensions_of_bonding": 1, "is_polar": false, "nearest_neighbours_Å": {"Ga–Cl": 2.15, "Ga–I": 2.68}, "neighbours": {"Ga": "1 Cl at 2.15 Å, 1 Ga at 2.40 Å and 2 I at 2.68 Å [GaClI₂, with angles of 96 and 108°]", "I": "2 Ga at 2.68 Å (96° apart)", "Cl": "1 Ga at 2.15 Å"}, "lowest_mixture_of_other_formulas": [{"formula": "GaCl2", "space_group": "C2/m", "share_of_atoms": 0.5, "formation_energy_eV_per_atom": -1.258, "structure_is_by_analogy": true}, {"formula": "GaI2", "space_group": "C2/m", "share_of_atoms": 0.5, "formation_energy_eV_per_atom": -0.499, "structure_is_by_analogy": true}], "energy_above_that_mixture_meV_per_atom": 15}, "structure": {"cell": {"a": 16.364, "b": 3.984, "c": 6.5, "beta": 106.46}, "sites": [["Ga", "4i", 0.0757, 0, 0.0264], ["I", "4i", 0.3779, 0, 0.1934], ["Cl", "4i", 0.1626, 0, 0.3447]], "relaxed_in": "r²SCAN+rVV10", "before_relaxation": {"source": "a calculated one from the Alexandria database", "space_group": "C2/m", "cell": {"a": 17.457, "b": 4.096, "c": 6.89, "beta": 104.02}, "sites": [["Ga", "4i", 0.0719, 0, 0.0228], ["I", "4i", 0.3846, 0, 0.1893], ["Cl", "4i", 0.1529, 0, 0.3165]]}}, "notes_on_the_results": {"notes": ["DFT reaches this structure both by itself and after a learned potential has taken the relaxation's first steps. No distortion of lower symmetry was looked for, except any that an order of spins or orbitals brings, so the crystal may be unstable against one.", "Through its 2 I and 1 Cl, Ga shares corners with 2 Ga (Ga–I–Ga 96°).", "The strongest bonds, judged by their lengths, form chains, and the shortest contact between those is Cl–Cl at 3.60 Å.", "The GaCl₂ in the mixture lies 30 meV per atom below a measured form, which is in space group Pnna (COD 2107309).", "The GaI₂ in the mixture lies 15 meV per atom below a measured form, which is in space group R3c (COD 1537330).", "No moments survive from a start with parallel spins.", "The band gap is indirect, from the zone-boundary point k = (1, 0, 0) to a point near k = (0, 0.49, 0.5). The least direct gap lies at the zone-boundary point k = (1, 0, 0). Here k is in the reciprocal axes of the conventional cell."]}, "run_times": {"relaxation_and_ground_state": ["The learned potential PET-MAD, first guess at the structure, which DFT may not use (6 atoms): 12 s on 4 vCPUs (Intel Xeon).", "r²SCAN+rVV10 single point, 3 runs (6 atoms): from 6 s (36 k-points) to 10 s (48 k-points, spin-polarised) on 4 vCPUs, summing to 26 s.", "r²SCAN+rVV10 relaxation, 3 runs (6 atoms): from 11 s (36 k-points, 6 steps) to 21 s (48 k-points, 11 steps) on 4 vCPUs, summing to 49 s.", "r²SCAN+rVV10 relaxation (6 atoms, 200 k-points, 5 steps): 9 s on 16 vCPUs (AMD EPYC).", "r²SCAN+rVV10 single point with band energies, 2 runs (6 atoms, 48 k-points): 8 s (bands at 13 k-points) and 12 s (bands at 87 k-points) on 4 vCPUs (Intel Xeon).", "r²SCAN+rVV10+SOC single point with band energies (6 atoms, 36 k-points, bands at 11 k-points): 7 s on 16 vCPUs (AMD EPYC).", "Together these used 11 vCPU-minutes."]}}